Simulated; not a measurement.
{"formula": "Cd4MnSe5", "space_group": "I-4", "property": "effective masses", "method": {"name": "r²SCAN+rVV10 without spin–orbit coupling or phonons, as the bare bands' conductivity masses, averaged over each edge's carriers at 300 K", "program": "The DFT code and BoltzTraP2 26.3.1", "known_error": "We have no test on magnets, whose masses depend strongly on the functional."}, "notes": ["A carrier's mass is the harmonic mean over directions.", "The distance to the next band is the least at one k-point, among the states within 0.1 eV of the edge.", "Spin–orbit coupling splits a degenerate valence top, and can make the holes' density-of-states mass lighter.", "The moments are held in their order, which a real crystal may have lost at 300 K. Another order, even of nearly the same energy, can halve or double a heavy mass.", "The remaining notes are on the crystal's structure and ground state.", "Without a U, the gap in r²SCAN+rVV10 of a compound with moments on an open d shell can be several times too narrow.", "r²SCAN+rVV10 can choose the wrong magnetic order, or give one to a crystal that really has none."], "structure": {"cell": {"a": 9.559, "c": 6.05}, "sites": [["Cd", "8g", 0.1006, 0.2977, 0.5007], ["Mn", "2a", 0, 0, 0], ["Se", "2c", 0, 0.5, 0.25], ["Se", "8g", 0.0961, 0.8062, 0.7599]], "relaxed_in": "r²SCAN+rVV10", "starting_structure": "a calculated one, made by putting other elements into a structure from the Materials Project or the Crystallography Open Database and relaxing it with the learned potential PET-OMat"}, "values": {"electron_mass_mₑ": 0.15, "electron_density_of_states_mass_mₑ": 0.14, "effective_density_of_conduction_states_at_300_K_per_cm3": 1.3e+18, "distance_to_the_next_conduction_band_of_its_spin_eV": 1.42, "hole_mass_mₑ": 1.3, "hole_masses_by_direction_mₑ": {"in the ab plane": 1.5, "along c": 1.0}, "hole_density_of_states_mass_mₑ": 3.1, "effective_density_of_valence_states_at_300_K_per_cm3": 1.3e+20, "distance_to_the_next_valence_band_of_its_spin_eV": 0.0}, "ground_state": {"method": "r²SCAN+rVV10", "program": "dft", "energy_above_hull_meV_per_atom": 9, "magnetic_order": "antiferromagnetic"}, "notes_on_the_results": {"notes": ["Two bands of one spin meet at the valence top, to within 5 meV.", "The magnetic cell is twice as large as the crystal's primitive cell. That folds the bands, so the next band can be the same one, brought from another wavevector."]}, "run_times": {"this_property": ["r²SCAN+rVV10 single point with band energies, 6 runs (20 atoms, 80 k-points, spin-polarised): from 49 s (bands at 18 k-points) to 9.5 min (bands at 320 k-points) on 16 vCPUs (Intel Xeon), summing to 34 min.", "BoltzTraP2, band interpolation and Boltzmann transport (20 atoms, 8 bands, 604 irreducible k-points): 9 s on 4 vCPUs (AMD EPYC).", "Together these used 9.2 vCPU-hours."]}}